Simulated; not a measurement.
{"formula": "K4OSe", "space_group": "P2_1/c", "property": "spin–orbit splittings at the band edges", "method": {"name": "r²SCAN with spin–orbit coupling", "program": "dft", "known_error": "In our tests on 11 semiconductors with no atom heavier than tellurium, r²SCAN's split-off energies were typically 5% under the measured ones (in Carrier and Wei, arXiv:cond-mat/0403409), while its gaps are usually too narrow, and its spin splittings have had only one test against measurement (Sakano et al., arXiv:1205.3005)."}, "notes": ["The bands, and so the gap, were made self-consistent with spin–orbit coupling, with no atom moved.", "The crystal has an inversion, which with time reversal keeps every level twofold, so no band's spins are split.", "The remaining notes are on the crystal's structure and ground state.", "The gap in r²SCAN+rVV10 is typically 20 to 30% too narrow, by our tests."], "values": {"r²SCAN_gap_without_the_coupling_eV": 1.65, "r²SCAN_gap_with_the_coupling_eV": 1.65, "valence_top_at": "Γ", "conduction_bottom_at": "Γ", "valence_spin_splitting_meV": 0, "valence_spin_splitting_coefficient_α_eV_Å": 0, "conduction_spin_splitting_meV": 0, "conduction_spin_splitting_coefficient_α_eV_Å": 0}, "structure": {"cell": {"a": 7.189, "b": 7.452, "c": 6.565, "beta": 91.6}, "sites": [["K", "4e", 0.141, 0.2175, 0.7226], ["K", "4e", 0.3201, 0.6223, 0.5547], ["O", "2a", 0, 0, 0], ["Se", "2d", 0.5, 0, 0.5]], "relaxed_in": "r²SCAN+rVV10", "starting_structure": "a calculated one from the Alexandria database"}, "ground_state": {"method": "r²SCAN+rVV10", "program": "dft", "energy_above_hull_meV_per_atom": 72, "magnetic_order": "none"}, "notes_on_the_results": {"notes": ["Without the coupling, neither edge is a threefold level that lies clear of the other bands, so no split-off energy is given."]}, "run_times": {"this_property": ["r²SCAN single point, 2 runs (12 atoms): 14 s (36 k-points) and 29 s (108 k-points) on 4 vCPUs (Intel Xeon).", "r²SCAN single point with band energies (12 atoms, 36 k-points, bands at 74 k-points): 4 s on 16 vCPUs (AMD EPYC).", "r²SCAN single point with band energies (12 atoms, 36 k-points, bands at 11 k-points): 16 s on 4 vCPUs (Intel Xeon).", "r²SCAN+SOC single point with band energies (12 atoms, 36 k-points, with a search for the band edges over many further k-points): 18 s on 16 vCPUs (Intel Xeon).", "Together these used 9.8 vCPU-minutes."]}}